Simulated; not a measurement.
{"material": "amorphous SiO₂/largely crystalline HfO₂ with an oxide layer of 50% Sc and 50% Y", "family": "dipole layers between amorphous silica and largely crystalline hafnia", "design": {"dopant": "Y", "codopant": "Sc", "share": 50}, "added_cations_1e14_per_cm2": {"Sc": 3.63, "Y": 3.63}, "method": "Learned potentials made this structure. NEP89 quenched the two films, and PET-MAD relaxed them, and then, with every mass set to 25 u, melted the middle of the stack at 5000 K, held it at 3200 K for 4.5 ps, cooled it to 1400 K in 9 ps and then to 100 K, and relaxed it. r²SCAN at 500 eV (PAW, Γ point, dipole correction) then relaxed it for up to 12 steps, towards 0.12 eV/Å. Atoms tagged 0 stayed where the potentials put them, and those tagged 2 moved as one body. The undoped stacks' and crystalline oxides' values were calculated beforehand in the DFT code, with the same PAW files. A threshold shift is the vacuum step of a blank, which is the same stack with a layer of HfO₂, less this stack's.", "check_against_measurements": "This method missed its check: for six elements, differences between mean shifts were 0.32 V off, where 0.25 was allowed and predicting no change gives 0.44. That supports a large change's direction, and not its size. The other quantities are unchecked. Measured with Sc alone, in other stacks: −0.05 V for a whole film of its oxide, with fixed charge taken out (Adachi et al., ECS Transactions 11(4), 157, 2007). Measured with Y alone, in other stacks: −0.14 V for 0.1 nm of its oxide, and −0.22 V for 0.7 nm (Zheng et al., IEEE Transactions on Electron Devices, 2022).", "limits": "There is no silicon channel, gate metal or fixed charge, and the layer was put at the interface by hand. The potentials have no explicit long-range electrostatics. PET-MAD's energies favour large dipoles more than r²SCAN's do, so it probably exaggerates differences between layers. The slab's free faces can set its gap. The melt's height is fixed by an assumed volume for each oxide, which the added thickness mostly repeats.", "note": "This is one small glass. Its step scatters from glass to glass by 0.6 to 1.2 V, depending on the layer, so only the mean of many is a prediction. A state's shares are as the DFT code divides it among the atoms, and another division would give other shares.", "zero_of_the_shifts": "The blank only adds HfO₂ to HfO₂, which should shift nothing, yet its vacuum step lies 0.26 ± 0.05 V from that of the stack with no layer, for an unknown cause. So the zero of these shifts is unsure by about that much, and those from the blank were mostly more negative than the measured ones.", "threshold_shift_of_all_cells_V": {"mean": -0.287, "standard_error": 0.081, "cells": 128, "mean_from_the_stack_with_no_layer": -0.023}, "r2SCAN": {"vacuum_step_hafnia_less_silica_eV": -0.244, "slab_gap_eV": 4.072, "highest_filled_state_shares": {"Si": 0.0, "O": 0.95, "Hf": 0.05, "Y": 0.0, "Sc": 0.0}, "lowest_empty_state_shares": {"Si": 0.11, "O": 0.51, "Hf": 0.14, "Y": 0.03, "Sc": 0.21}, "threshold_shift_V": -1.004, "largest_force_left_eV_per_angstrom": 0.5, "dopants": {"Sc": {"effective_coordination_number": 4.74, "oxygen_bond_angstrom": 2.068, "share_of_its_oxygens_on_Si": 0.6, "share_of_its_oxygens_on_Hf": 0.4}, "Y": {"effective_coordination_number": 4.66, "oxygen_bond_angstrom": 2.218, "share_of_its_oxygens_on_Si": 0.45, "share_of_its_oxygens_on_Hf": 0.55}}, "Si_O_Si_bridges": 40, "oxygens_on_one_Si": 16, "O_O_bonds": 0}, "structure_from_the_learned_potentials": {"cell_angstrom": [10.5, 10.5, 29.0], "elements": "Si O O O O O O Si O Si O O Si O Si Si O O O O O O O Si O Si Si Si O Si O O Si O Si O O O Si Si O O O O O O Si Si O O O O O O Si Si O O O O O Si Si O O O O Si O Si O Si Hf O O Hf O O Hf Hf Hf O O Hf O O Hf O O O O O O Hf Hf O O Hf O O O O O O O O Hf O O Hf O O Hf Hf O O Hf O O O O O O Hf O Hf O O O Hf O O O Hf Hf Hf Hf O O O O O Hf Hf O O O O O O Y Sc O Y O O O Sc Sc Sc Y O O Y", "tags": "11101010101011101001100101010110001111101001011000011100110100110100000121111222111222112121221211121112111222122122121122212111121221212121222211111111111111111111", "positions_angstrom": [[9.06, 6.028, 12.192], [1.386, 8.684, 12.392], [0.546, 7.458, 15.162], [4.388, 4.452, 6.156], [9.49, 2.03, 11.132], [7.135, 4.186, 6.088], [1.278, 0.564, 11.199], [8.097, 5.47, 6.464], [7.444, 2.729, 13.751], [2.338, 1.19, 5.9], [6.198, 1.6, 9.897], [5.652, 2.505, 7.533], [5.705, 6.297, 9.12], [7.106, 6.729, 9.766], [1.406, 4.632, 12.682], [0.326, 8.301, 8.525], [8.523, 7.578, 12.136], [5.387, 7.601, 8.133], [7.51, 8.94, 7.066], [3.847, 9.537, 13.595], [3.454, 9.508, 10.973], [2.685, 3.723, 7.868], [7.8, 0.941, 7.657], [0.572, 2.042, 11.057], [9.202, 10.196, 5.511], [4.707, 1.996, 10.646], [0.176, 9.542, 5.842], [4.196, 2.249, 15.543], [9.549, 5.746, 5.763], [4.518, 9.814, 12.151], [1.819, 4.77, 14.25], [5.148, 8.707, 5.871], [6.307, 1.23, 8.305], [0.181, 9.492, 7.457], [1.794, 9.506, 11.088], [4.798, 3.493, 11.244], [9.397, 7.772, 9.198], [4.633, 6.008, 10.301], [8.618, 6.333, 9.338], [5.132, 10.328, 6.128], [8.162, 5.32, 13.327], [1.743, 5.409, 5.928], [5.978, 4.854, 8.369], [0.095, 5.649, 12.699], [0.517, 6.892, 7.735], [3.531, 1.843, 9.579], [4.272, 5.063, 11.586], [0.481, 6.482, 6.161], [0.49, 7.967, 5.375], [2.345, 2.781, 5.442], [3.814, 0.568, 5.582], [5.868, 8.822, 12.255], [1.312, 8.798, 9.687], [1.126, 3.115, 12.173], [2.765, 4.144, 6.298], [6.256, 7.944, 6.803], [9.135, 5.503, 10.642], [4.961, 5.497, 12.984], [8.501, 5.274, 8.039], [4.926, 0.923, 11.879], [6.557, 0.323, 5.465], [7.849, 10.387, 6.396], [8.437, 2.592, 15.05], [8.112, 10.17, 12.254], [1.267, 0.123, 5.27], [1.029, 2.587, 9.579], [5.297, 0.058, 7.753], [2.272, 2.344, 8.613], [1.971, 1.234, 7.483], [5.749, 4.013, 6.979], [7.004, 6.656, 6.184], [7.557, 8.766, 12.73], [10.0, 2.16, 23.294], [10.029, 0.098, 19.67], [7.378, 5.61, 17.982], [0.245, 5.714, 19.566], [7.376, 0.34, 20.114], [3.602, 3.908, 23.721], [2.159, 7.407, 22.199], [4.75, 5.657, 23.287], [3.207, 3.85, 18.444], [4.184, 2.329, 19.589], [1.933, 7.16, 19.636], [9.998, 5.659, 23.303], [6.0, 5.658, 21.702], [6.042, 0.406, 23.669], [0.329, 2.098, 19.505], [4.332, 5.229, 19.224], [8.85, 7.41, 23.73], [7.106, 2.184, 17.856], [8.853, 0.416, 23.729], [9.926, 7.658, 19.752], [8.851, 3.908, 23.725], [4.748, 9.154, 23.293], [8.489, 9.166, 19.506], [0.749, 9.152, 21.718], [7.922, 9.195, 17.518], [6.884, 7.318, 16.799], [6.998, 3.856, 19.903], [0.793, 3.91, 23.668], [0.534, 10.083, 15.077], [10.255, 5.224, 17.678], [9.668, 3.896, 19.828], [3.277, 9.156, 21.905], [5.687, 8.998, 16.218], [2.737, 9.363, 18.117], [6.175, 5.876, 19.571], [8.529, 2.16, 21.906], [0.793, 0.409, 23.668], [7.415, 7.409, 22.196], [9.817, 2.315, 17.78], [3.601, 7.407, 23.72], [10.0, 9.158, 23.305], [3.397, 0.752, 18.474], [8.528, 9.161, 21.918], [3.274, 5.657, 21.904], [8.424, 3.795, 18.118], [0.756, 2.158, 21.712], [8.722, 6.986, 16.072], [2.078, 0.428, 20.062], [0.748, 5.662, 21.716], [3.28, 2.156, 21.911], [6.042, 3.914, 23.668], [6.149, 1.898, 19.584], [3.602, 0.405, 23.724], [6.61, 0.34, 16.696], [1.729, 4.015, 19.85], [4.101, 2.472, 17.166], [4.714, 3.673, 14.912], [7.416, 0.41, 22.201], [5.368, 0.329, 18.348], [8.527, 5.66, 21.915], [6.041, 7.404, 23.664], [9.76, 8.75, 15.98], [7.413, 3.91, 22.196], [1.068, 9.105, 19.418], [4.748, 2.157, 23.3], [3.379, 7.46, 15.26], [6.002, 2.164, 21.717], [5.47, 7.324, 18.28], [0.792, 7.409, 23.677], [6.003, 9.153, 21.711], [2.164, 3.907, 22.195], [2.165, 0.406, 22.197], [7.371, 8.589, 14.32], [7.993, 3.936, 15.937], [8.306, 1.079, 15.672], [2.656, 5.14, 11.751], [2.918, 5.197, 16.931], [10.014, 2.977, 14.822], [10.121, 5.417, 15.395], [1.887, 8.739, 14.273], [2.719, 1.766, 15.14], [0.736, 1.582, 15.962], [1.796, 2.002, 18.019], [7.334, 7.521, 20.12], [5.833, 6.305, 15.39], [3.559, 5.416, 15.024], [5.193, 8.226, 14.502], [6.51, 4.666, 14.276], [3.414, 7.258, 17.778], [0.13, 9.015, 17.659], [5.379, 1.142, 15.387], [7.639, 1.613, 11.884]]}, "structure_after_r2SCAN": {"cell_angstrom": [10.5, 10.5, 29.0], "elements": "Si O O O O O O Si O Si O O Si O Si Si O O O O O O O Si O Si Si Si O Si O O Si O Si O O O Si Si O O O O O O Si Si O O O O O O Si Si O O O O O Si Si O O O O Si O Si O Si Hf O O Hf O O Hf Hf Hf O O Hf O O Hf O O O O O O Hf Hf O O Hf O O O O O O O O Hf O O Hf O O Hf Hf O O Hf O O O O O O Hf O Hf O O O Hf O O O Hf Hf Hf Hf O O O O O Hf Hf O O O O O O Y Sc O Y O O O Sc Sc Sc Y O O Y", "tags": "11101010101011101001100101010110001111101001011000011100110100110100000121111222111222112121221211121112111222122122121122212111121221212121222211111111111111111111", "positions_angstrom": [[9.066, 5.885, 12.121], [1.386, 8.542, 12.26], [0.489, 7.181, 14.945], [4.388, 4.452, 6.156], [9.519, 1.858, 10.958], [7.135, 4.186, 6.088], [1.359, 0.452, 11.072], [8.097, 5.47, 6.464], [7.487, 2.494, 13.542], [2.338, 1.19, 5.9], [6.157, 1.554, 9.887], [5.652, 2.505, 7.533], [5.702, 6.295, 9.114], [7.106, 6.737, 9.752], [1.384, 4.444, 12.555], [0.326, 8.301, 8.525], [8.551, 7.434, 12.173], [5.387, 7.601, 8.133], [7.51, 8.94, 7.066], [3.806, 9.256, 13.539], [3.545, 9.379, 10.945], [2.685, 3.723, 7.868], [7.8, 0.941, 7.657], [0.593, 1.891, 10.95], [9.202, 10.196, 5.511], [4.674, 1.926, 10.668], [0.176, 9.542, 5.842], [4.254, 1.856, 15.164], [9.549, 5.746, 5.763], [4.546, 9.698, 12.186], [1.794, 4.498, 14.113], [5.148, 8.707, 5.871], [6.307, 1.23, 8.305], [0.181, 9.492, 7.457], [1.877, 9.393, 11.02], [4.812, 3.432, 11.228], [9.396, 7.788, 9.2], [4.615, 5.973, 10.266], [8.619, 6.342, 9.317], [5.132, 10.328, 6.128], [8.121, 5.096, 13.141], [1.743, 5.409, 5.928], [5.978, 4.854, 8.369], [0.091, 5.462, 12.593], [0.517, 6.892, 7.735], [3.514, 1.817, 9.581], [4.236, 4.989, 11.513], [0.481, 6.482, 6.161], [0.49, 7.967, 5.375], [2.345, 2.781, 5.442], [3.814, 0.568, 5.582], [5.966, 8.758, 12.373], [1.414, 8.723, 9.599], [1.137, 2.926, 12.078], [2.765, 4.144, 6.298], [6.256, 7.944, 6.803], [9.144, 5.445, 10.553], [4.881, 5.465, 12.909], [8.501, 5.274, 8.039], [4.902, 0.817, 11.871], [6.557, 0.323, 5.465], [7.849, 10.387, 6.396], [8.512, 2.316, 14.812], [8.21, 10.02, 11.983], [1.267, 0.123, 5.27], [0.999, 2.566, 9.517], [5.297, 0.058, 7.753], [2.272, 2.344, 8.613], [1.971, 1.234, 7.483], [5.749, 4.013, 6.979], [7.004, 6.656, 6.184], [7.698, 8.725, 12.715], [10.179, 1.712, 22.95], [10.232, -0.24, 19.455], [7.411, 5.202, 17.686], [0.373, 5.31, 19.298], [7.528, -0.093, 19.747], [3.781, 3.461, 23.377], [2.338, 6.96, 21.855], [4.929, 5.209, 22.943], [3.319, 3.373, 18.142], [4.28, 1.838, 19.22], [2.082, 6.753, 19.287], [10.177, 5.212, 22.959], [6.179, 5.21, 21.358], [6.221, -0.041, 23.324], [0.417, 1.729, 19.208], [4.49, 4.668, 18.942], [9.029, 6.963, 23.386], [7.165, 1.781, 17.513], [9.032, -0.032, 23.385], [10.104, 7.219, 19.521], [9.03, 3.46, 23.38], [4.928, 8.707, 22.949], [8.656, 8.755, 19.129], [0.928, 8.705, 21.374], [7.848, 8.85, 17.208], [6.895, 6.996, 16.644], [7.124, 3.4, 19.585], [0.972, 3.463, 23.323], [0.548, 9.779, 14.971], [10.302, 4.838, 17.414], [9.764, 3.501, 19.557], [3.456, 8.708, 21.561], [5.673, 8.58, 15.875], [2.649, 8.958, 17.623], [6.255, 5.445, 19.281], [8.708, 1.713, 21.561], [0.972, -0.038, 23.324], [7.594, 6.962, 21.852], [9.89, 1.957, 17.482], [3.78, 6.96, 23.376], [10.18, 8.711, 22.961], [3.48, 0.279, 18.08], [8.707, 8.714, 21.574], [3.453, 5.21, 21.56], [8.477, 3.407, 17.868], [0.935, 1.711, 21.368], [8.689, 6.64, 15.828], [2.344, -0.125, 19.726], [0.927, 5.215, 21.372], [3.459, 1.709, 21.567], [6.222, 3.467, 23.324], [6.244, 1.429, 19.242], [3.781, -0.042, 23.38], [6.688, -0.044, 16.3], [1.836, 3.577, 19.527], [4.17, 2.041, 16.786], [4.761, 3.316, 14.574], [7.595, -0.037, 21.857], [5.461, -0.11, 17.963], [8.706, 5.213, 21.571], [6.22, 6.956, 23.32], [9.628, 8.471, 15.681], [7.592, 3.463, 21.852], [1.148, 8.701, 19.105], [4.928, 1.71, 22.956], [3.328, 7.068, 15.035], [6.182, 1.716, 21.373], [5.47, 6.94, 18.094], [0.971, 6.962, 23.333], [6.182, 8.706, 21.367], [2.343, 3.46, 21.851], [2.344, -0.041, 21.853], [7.813, 8.709, 14.338], [8.027, 3.629, 15.706], [8.403, 0.799, 15.376], [2.615, 4.988, 11.616], [2.976, 4.802, 16.703], [10.065, 2.731, 14.56], [10.139, 5.124, 15.231], [1.856, 8.452, 14.172], [2.77, 1.423, 14.726], [0.809, 1.302, 15.672], [1.881, 1.571, 17.725], [7.512, 7.098, 19.734], [5.859, 5.966, 15.219], [3.565, 5.017, 14.825], [5.065, 7.733, 14.269], [6.557, 4.367, 14.148], [3.452, 6.888, 17.476], [-0.15, 8.675, 17.531], [5.444, 0.758, 14.978], [7.679, 1.459, 11.697]]}, "run_times": ["melt and quench of 2 cells with the learned potential PET-MAD, 64 runs (164 atoms): 2,066 to 5,312 s each on 4 vCPUs (AMD EPYC, Intel Xeon).", "r²SCAN relaxation, 128 runs (164 atoms): 88 to 698 s each on 16 vCPUs (AMD EPYC, Intel Xeon).", "HSE06 single point, 4 runs (164 atoms): 453 to 908 s each on 16 vCPUs (AMD EPYC, Intel Xeon)."]}